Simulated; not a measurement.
{"formula": "GaTi4N3", "space_group": "P6_3/mmc", "property": "electron–phonon coupling and superconductivity", "method": {"name": "Harmonic phonons and their coupling to the electrons by linear response in r²SCAN, without spin–orbit coupling, and then the isotropic Eliashberg equations, with an assumed μ* of 0.13, the conventional value (arXiv:cond-mat/9604124), which we take at the phonons' root mean square energy", "program": "dft", "known_error": "In our tests on 39 superconductors it gave 0.3 to 5.5 times the measured transition temperature, and typically 1.3 times, on 20 its λ was typically 1.5 times the value inferred from experiment, and a few metals that hardly superconduct, or don't, got transitions of up to 12 K."}, "notes": ["The mesh of phonons stands for a supercell 12 Å wide. The electrons' smearing of 0.4 eV, with which the phonons were calculated, can hide a weak charge-density wave. For the sums over the Fermi surface, the phonons and their coupling were interpolated onto a much denser mesh.", "A transition temperature of zero means that none was found down to 0.1 K."], "caution": "Some of these results are doubtful; see the notes after them.", "structure": {"cell": {"a": 2.988, "c": 23.089}, "sites": [["Ga", "2c", "1/3", "2/3", 0.25], ["Ti", "4e", 0, 0, 0.156], ["Ti", "4f", "1/3", "2/3", 0.0545], ["N", "2a", 0, 0, 0], ["N", "4f", "1/3", "2/3", 0.6066]], "relaxed_in": "r²SCAN", "starting_structure": "a calculated one, made by putting other elements into a structure from the Materials Project or the Crystallography Open Database and relaxing it with the learned potential PET-OMat"}, "values": {"electron_phonon_coupling_lambda": 0.13, "lambda_by_the_element_that_moves": {"Ga": 0.01, "Ti": 0.08, "N": 0.03}, "three_lowest_branches_share_of_lambda_percent": 6, "most_strongly_coupled_share_of_the_zone_that_gives_half_of_lambda_percent": 30, "superconducting_temperature_K": 0.0, "superconducting_temperature_at_other_mu_star_K": {"0.10": 0, "0.16": 0}, "superconducting_temperature_anisotropic_K": 0.0, "sommerfeld_coefficient_with_phonon_enhancement_mJ_per_K2_per_mol_of_formula_units": 3.0, "states_of_both_spins_at_fermi_level_per_eV_per_atom": 0.14, "plasma_energy_eV": 1.7, "root_mean_square_fermi_speed_1e6_m_per_s": 0.29, "coupling_weighted_logarithmic_mean_phonon_energy_meV": 34, "coupling_weighted_root_mean_square_phonon_energy_meV": 42, "lambda_times_mean_square_phonon_energy_meV2": 230, "phonon_energy_below_which_half_of_lambda_lies_meV": 32, "highest_phonon_energy_meV": 77}, "ground_state": {"method": "r²SCAN", "program": "dft", "energy_above_hull_meV_per_atom": 0, "magnetic_order": "none"}, "notes_on_the_results": {"notes": ["The density of states is averaged over much less than 0.1 eV, and a mean over that range differs from it.", "With an eighth of the points on the mesh for the Fermi surface, λ comes out within 1%. The density of states on the mesh for the Fermi surface is 4% below the converged one, so λ is probably about as much too low. The figure that is given for the states at the Fermi level is the converged one, and not the mesh's. The phonons' own mesh wasn't refined. At q = (0, 0, 0.5) and q = (0.5, 0, 0.5) in the reciprocal axes of the cell that is given, where a distortion would double the primitive cell, the phonons are merely interpolated, so an instability there could be missed.", "The remaining notes are on the crystal's structure and ground state.", "The ground state's bands, in r²SCAN, touch or overlap only slightly, and that functional can close a real gap."]}, "run_times": {"this_property": ["r²SCAN single point (16 atoms, 64 k-points): 15 s on 4 vCPUs (Intel Xeon).", "r²SCAN single point (16 atoms, 867 k-points): 11 s on 16 vCPUs (Intel Xeon).", "r²SCAN relaxation (16 atoms, 294 k-points, 3 steps): 9 s on 16 vCPUs (Intel Xeon).", "r²SCAN DFPT electron–phonon coupling with its ground state, Boltzmann resistivity and Eliashberg equations (16 atoms, 432 k-points, 16-point q-mesh, 8,192-point fine k- and q-mesh): 1.8 h on 60 vCPUs (Intel Xeon).", "Together these used 109 vCPU-hours."]}}